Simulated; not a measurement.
{"series": "The cleavage of hcp crystals on (1 1 -2 2)", "what_changes": "the crystal", "about": "These values are gathered from the members' own records, and the series may have further members that aren't given here. A pair of members is compared in the methods that have both. The methods disagree on it if two put it in opposite orders, each by more than any stated margin, and it's otherwise too close to tell if one is within that margin. Signs are counted likewise. A percentage is null where the mean size is within the margin. Agreement between methods doesn't show that they're right.", "quantities": [{"quantity": "the lowest relaxed work of separation, in J/m²", "methods_and_checks": [{"for": ["Co"], "about": "The work of separation is the energy to part the crystal at a cut, per unit area, and so is the sum of the two new faces' energies. The rigid one moves the two sides apart with no atom relaxed, and the traction is its slope with the opening. PBEsol relaxed a member in VASP 6.6.1 (a patched build), and any other functional is a single point on its structures, strained to its own lattice but for HSE06 and r²SCAN+rVV10. The main method missed its check against published measurements, most of them taken from abstracts or at second hand: Griffith's toughness was off by 64% (1.3 MPa√m) at the median of 12 measured planes of metallic crystals, and too low in 9, as plastic flow adds to the real one, and the order was right in 60% of the pairs whose measurements differ by over 30%. The plane of lowest toughness was one that is seen to cleave most readily in 36 of 47 crystals."}, {"for": ["Ru"], "about": "The work of separation is the energy to part the crystal at a cut, per unit area, and so is the sum of the two new faces' energies. The rigid one moves the two sides apart with no atom relaxed, and the traction is its slope with the opening. r²SCAN relaxed a member in VASP 6.6.1 (a patched build), and any other functional is a single point on its structures, strained to its own lattice but for HSE06 and r²SCAN+rVV10. The main method missed its check against published measurements, most of them taken from abstracts or at second hand: Griffith's toughness was off by 64% (1.3 MPa√m) at the median of 12 measured planes of metallic crystals, and too low in 9, as plastic flow adds to the real one, and the order was right in 60% of the pairs whose measurements differ by over 30%. The plane of lowest toughness was one that is seen to cleave most readily in 36 of 47 crystals."}], "members": [{"member": "Co", "PBEsol": 6.18, "r2SCAN": 5.36, "RPBE": 4.67, "r2SCAN+rVV10": 6.07}, {"member": "Ru", "r2SCAN": 6.83, "PBEsol": 7.28, "RPBE": 5.83, "r2SCAN+rVV10": 7.65}], "agreement": {"margin": 0.03, "all methods": {"on_each_member's_sign": {"agree": 2, "disagree": 0}, "on_each_pair's_order": {"agree": 1, "disagree": 0}}, "r2SCAN against PBEsol": {"on_each_member's_sign": {"agree": 2, "disagree": 0}, "on_each_pair's_order": {"agree": 1, "disagree": 0}, "mean_difference": -0.635, "mean_absolute_difference_as_percent_of_the_mean_size": 9.4, "mean_absolute_difference_in_changes_between_members_as_percent_of_their_mean_size": 33.6}, "RPBE against PBEsol": {"on_each_member's_sign": {"agree": 2, "disagree": 0}, "on_each_pair's_order": {"agree": 1, "disagree": 0}, "mean_difference": -1.48, "mean_absolute_difference_as_percent_of_the_mean_size": 22.0, "mean_absolute_difference_in_changes_between_members_as_percent_of_their_mean_size": 5.5}, "r2SCAN+rVV10 against PBEsol": {"on_each_member's_sign": {"agree": 2, "disagree": 0}, "on_each_pair's_order": {"agree": 1, "disagree": 0}, "mean_difference": 0.13, "mean_absolute_difference_as_percent_of_the_mean_size": 3.6, "mean_absolute_difference_in_changes_between_members_as_percent_of_their_mean_size": 43.6}}}, {"quantity": "the rigid work of separation, in J/m²", "methods_and_checks": [{"for": ["Co"], "about": "The work of separation is the energy to part the crystal at a cut, per unit area, and so is the sum of the two new faces' energies. The rigid one moves the two sides apart with no atom relaxed, and the traction is its slope with the opening. PBEsol relaxed a member in VASP 6.6.1 (a patched build), and any other functional is a single point on its structures, strained to its own lattice but for HSE06 and r²SCAN+rVV10. The main method missed its check against published measurements, most of them taken from abstracts or at second hand: Griffith's toughness was off by 64% (1.3 MPa√m) at the median of 12 measured planes of metallic crystals, and too low in 9, as plastic flow adds to the real one, and the order was right in 60% of the pairs whose measurements differ by over 30%. The plane of lowest toughness was one that is seen to cleave most readily in 36 of 47 crystals."}, {"for": ["Ru"], "about": "The work of separation is the energy to part the crystal at a cut, per unit area, and so is the sum of the two new faces' energies. The rigid one moves the two sides apart with no atom relaxed, and the traction is its slope with the opening. r²SCAN relaxed a member in VASP 6.6.1 (a patched build), and any other functional is a single point on its structures, strained to its own lattice but for HSE06 and r²SCAN+rVV10. The main method missed its check against published measurements, most of them taken from abstracts or at second hand: Griffith's toughness was off by 64% (1.3 MPa√m) at the median of 12 measured planes of metallic crystals, and too low in 9, as plastic flow adds to the real one, and the order was right in 60% of the pairs whose measurements differ by over 30%. The plane of lowest toughness was one that is seen to cleave most readily in 36 of 47 crystals."}], "members": [{"member": "Co", "PBEsol": 6.37, "r2SCAN": 5.55, "RPBE": 4.83, "r2SCAN+rVV10": 6.27}, {"member": "Ru", "r2SCAN": 7.15, "PBEsol": 7.6, "RPBE": 6.1, "r2SCAN+rVV10": 8.0}], "agreement": {"margin": 0.03, "all methods": {"on_each_member's_sign": {"agree": 2, "disagree": 0}, "on_each_pair's_order": {"agree": 1, "disagree": 0}}, "r2SCAN against PBEsol": {"on_each_member's_sign": {"agree": 2, "disagree": 0}, "on_each_pair's_order": {"agree": 1, "disagree": 0}, "mean_difference": -0.635, "mean_absolute_difference_as_percent_of_the_mean_size": 9.1, "mean_absolute_difference_in_changes_between_members_as_percent_of_their_mean_size": 30.1}, "RPBE against PBEsol": {"on_each_member's_sign": {"agree": 2, "disagree": 0}, "on_each_pair's_order": {"agree": 1, "disagree": 0}, "mean_difference": -1.52, "mean_absolute_difference_as_percent_of_the_mean_size": 21.8, "mean_absolute_difference_in_changes_between_members_as_percent_of_their_mean_size": 3.3}, "r2SCAN+rVV10 against PBEsol": {"on_each_member's_sign": {"agree": 2, "disagree": 0}, "on_each_pair's_order": {"agree": 1, "disagree": 0}, "mean_difference": 0.15, "mean_absolute_difference_as_percent_of_the_mean_size": 3.6, "mean_absolute_difference_in_changes_between_members_as_percent_of_their_mean_size": 40.7}}}, {"quantity": "the peak of the rigid traction, in GPa", "methods_and_checks": [{"for": ["Co"], "about": "The work of separation is the energy to part the crystal at a cut, per unit area, and so is the sum of the two new faces' energies. The rigid one moves the two sides apart with no atom relaxed, and the traction is its slope with the opening. PBEsol relaxed a member in VASP 6.6.1 (a patched build), and any other functional is a single point on its structures, strained to its own lattice but for HSE06 and r²SCAN+rVV10. The main method missed its check against published measurements, most of them taken from abstracts or at second hand: Griffith's toughness was off by 64% (1.3 MPa√m) at the median of 12 measured planes of metallic crystals, and too low in 9, as plastic flow adds to the real one, and the order was right in 60% of the pairs whose measurements differ by over 30%. The plane of lowest toughness was one that is seen to cleave most readily in 36 of 47 crystals."}, {"for": ["Ru"], "about": "The work of separation is the energy to part the crystal at a cut, per unit area, and so is the sum of the two new faces' energies. The rigid one moves the two sides apart with no atom relaxed, and the traction is its slope with the opening. r²SCAN relaxed a member in VASP 6.6.1 (a patched build), and any other functional is a single point on its structures, strained to its own lattice but for HSE06 and r²SCAN+rVV10. The main method missed its check against published measurements, most of them taken from abstracts or at second hand: Griffith's toughness was off by 64% (1.3 MPa√m) at the median of 12 measured planes of metallic crystals, and too low in 9, as plastic flow adds to the real one, and the order was right in 60% of the pairs whose measurements differ by over 30%. The plane of lowest toughness was one that is seen to cleave most readily in 36 of 47 crystals."}], "members": [{"member": "Co", "PBEsol": 38.4, "r2SCAN": 31.8, "RPBE": 30.0, "r2SCAN+rVV10": 34.0}, {"member": "Ru", "r2SCAN": 44.1, "PBEsol": 46.8, "RPBE": 38.9, "r2SCAN+rVV10": 46.5}], "agreement": {"margin": 0.3, "all methods": {"on_each_member's_sign": {"agree": 2, "disagree": 0}, "on_each_pair's_order": {"agree": 1, "disagree": 0}}, "r2SCAN against PBEsol": {"on_each_member's_sign": {"agree": 2, "disagree": 0}, "on_each_pair's_order": {"agree": 1, "disagree": 0}, "mean_difference": -4.65, "mean_absolute_difference_as_percent_of_the_mean_size": 10.9, "mean_absolute_difference_in_changes_between_members_as_percent_of_their_mean_size": 46.4}, "RPBE against PBEsol": {"on_each_member's_sign": {"agree": 2, "disagree": 0}, "on_each_pair's_order": {"agree": 1, "disagree": 0}, "mean_difference": -8.15, "mean_absolute_difference_as_percent_of_the_mean_size": 19.1, "mean_absolute_difference_in_changes_between_members_as_percent_of_their_mean_size": 6.0}, "r2SCAN+rVV10 against PBEsol": {"on_each_member's_sign": {"agree": 2, "disagree": 0}, "on_each_pair's_order": {"agree": 1, "disagree": 0}, "mean_difference": -2.35, "mean_absolute_difference_as_percent_of_the_mean_size": 5.5, "mean_absolute_difference_in_changes_between_members_as_percent_of_their_mean_size": 48.8}}}, {"quantity": "Griffith's toughness at its least, in MPa√m", "methods_and_checks": [{"for": ["Co"], "about": "The work of separation is the energy to part the crystal at a cut, per unit area, and so is the sum of the two new faces' energies. The rigid one moves the two sides apart with no atom relaxed, and the traction is its slope with the opening. PBEsol relaxed a member in VASP 6.6.1 (a patched build), and any other functional is a single point on its structures, strained to its own lattice but for HSE06 and r²SCAN+rVV10. The main method missed its check against published measurements, most of them taken from abstracts or at second hand: Griffith's toughness was off by 64% (1.3 MPa√m) at the median of 12 measured planes of metallic crystals, and too low in 9, as plastic flow adds to the real one, and the order was right in 60% of the pairs whose measurements differ by over 30%. The plane of lowest toughness was one that is seen to cleave most readily in 36 of 47 crystals."}, {"for": ["Ru"], "about": "The work of separation is the energy to part the crystal at a cut, per unit area, and so is the sum of the two new faces' energies. The rigid one moves the two sides apart with no atom relaxed, and the traction is its slope with the opening. r²SCAN relaxed a member in VASP 6.6.1 (a patched build), and any other functional is a single point on its structures, strained to its own lattice but for HSE06 and r²SCAN+rVV10. The main method missed its check against published measurements, most of them taken from abstracts or at second hand: Griffith's toughness was off by 64% (1.3 MPa√m) at the median of 12 measured planes of metallic crystals, and too low in 9, as plastic flow adds to the real one, and the order was right in 60% of the pairs whose measurements differ by over 30%. The plane of lowest toughness was one that is seen to cleave most readily in 36 of 47 crystals."}], "members": [{"member": "Co", "PBEsol": 1.42}, {"member": "Ru", "r2SCAN": 1.91}]}]}